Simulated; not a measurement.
{"formula": "Sr3SiO", "space_group": "Pnma", "property": "point defect", "of": {"defect": "Dy on Sr's site", "site": ["Sr", "4c", 0.0069, 0.25, 0.0559]}, "method": {"name": "HSE06 supercell at one k-point, with the atoms held where r²SCAN+rVV10 left them after a search in PBEsol, and corrected for its size, with the 4f electrons of Dy held in the core, as many as Dy³⁺ has", "program": "VASP 6.6.1, with our DFT code for the band gap and the permittivities, and pydefect 0.10.1 for the correction", "known_error": "This sort of defect wasn't checked systematically, but donors' levels deeper than 0.1 eV were 0.3 eV from measured ones on average, and anion vacancies' 0.5 eV; any level at which the 4f shell of Dy gains or loses an electron is missing, and so is any charge that needs one."}, "notes": ["Charges from +1 to −1 were calculated, in a supercell of 60 atoms whose images lie 10.0 Å apart. There, at one mean-value k-point, away from Γ, VASP relaxed eight defect structures with PBEsol, and then, with r²SCAN+rVV10, the best at each charge that the defect held. A relaxation stops, often at its first step in the second functional, once it is predicted to gain under 4 meV more in the first or 8 meV in the second, and that gain is counted. One that runs out of steps may have up to 50 meV left. The size correction (after Kumagai and Oba) uses a static permittivity of 24 to 28 by axis, from our DFT code's perturbation theory with r²SCAN. That functional gives this crystal a direct gap of only 0.50 eV, so the permittivity is a rough one, from a coarse k-mesh that avoids the points of high symmetry. Of two sites it is on the one that is lowest at a charge of +1, by 0.02 eV in PBEsol. Its other charges were started only there, and on another site its levels may differ.", "Only the nearest neighbours are listed, so longer bonds may be left out.", "A shallow level's depth isn't the hybrid's own, since the model takes its mass and permittivity from the study in r²SCAN."], "caution": "Some of these results are doubtful; see the notes after them.", "structure": {"cell": {"a": 7.099, "b": 10.046, "c": 7.103}, "sites": [["Sr", "4c", 0.0069, 0.25, 0.0559], ["Sr", "8d", 0.2237, 0.0289, 0.7234], ["Si", "4c", 0.4811, 0.25, -0.0042], ["O", "4a", 0, 0, 0]], "relaxed_in": "r²SCAN+rVV10", "starting_structure": "a measured one from the Crystallography Open Database"}, "values": {"host_band_gap_eV": 0.7, "stable_charges": [1, 0], "transition_levels": [{"charges": "+1/0", "above_valence_band_eV": 0.7, "below_conduction_band_eV": 0.0, "kind": "shallow donor"}]}, "ground_state": {"method": "r²SCAN+rVV10", "program": "our DFT code", "energy_above_hull_meV_per_atom": 0, "magnetic_order": "none"}, "notes_on_the_results": {"notes": ["VASP then ran HSE06 on two of the defect's structures and on the perfect cell, with the atoms held. Those are the states that were stable in r²SCAN or might become so, and the hybrid hasn't tested any other charge. The valence-band top is the perfect cell's highest level, moved by r²SCAN's step from its k-point to the true top, and the gap of 0.7 eV is HSE06's by our DFT code.", "As the Fermi level rises through the gap, the defect's charge goes from +1 to 0. (+1/0) is shallow: no deeper state of its electron was found, and a hydrogen-like model with a calculated band mass of 0.23 free-electron masses binds it by under 0.01 eV. No negative state was found to be stable in the gap.", "Counting from the valence-band top, the study from r²SCAN+rVV10's energies, in the same gap, has (+1/0) shallow, under 0.01 eV from the conduction-band bottom by a hydrogen-like model.", "At a charge of +1, it has 2 O at 2.29 Å and 2 Si at 2.96 to 3.09 Å, where Sr had 2 O at 2.54 Å and 2 Si at 3.19 to 3.39 Å.", "The 4f electrons of Dy are held in the core, so any band edge, level or trapping that they would bring is left out. At a charge of −1 the extra electrons spread widely from each of the search's usual starting structures that settled in PBEsol, whose conduction band lies too low. So three distorted starting structures were relaxed again at a k-point where that band lies 0.38 eV higher. None gave a settled structure with those electrons localised in the gap. A DX centre isn't ruled out.", "The remaining notes are on the crystal's structure and ground state.", "In r²SCAN+rVV10, a gap as narrow as this crystal's is often half the real one, or less."]}, "run_times": {"this_property": ["Our DFT code, r²SCAN single point, 2 runs (20 atoms): 13 s (24 k-points) and 24 s (72 k-points) on 4 vCPUs (AMD EPYC).", "Our DFT code, r²SCAN single point with band energies (20 atoms, 54 k-points, bands at 74 k-points): 15 s on 16 vCPUs (AMD EPYC).", "Our DFT code, r²SCAN single point with band energies, 2 runs (20 atoms): 17 s (54 k-points, bands at 5 k-points) and 17 s (32 k-points, bands at 4 k-points) on 4 vCPUs (AMD EPYC).", "Our DFT code, HSE06 single point (20 atoms, 32 k-points): 62 s on 32 vCPUs (AMD EPYC).", "Our DFT code, r²SCAN DFPT permittivity and Born charges with their ground state (20 atoms, 3×3×3 k-mesh): 3.2 min on 16 vCPUs (AMD EPYC).", "Our DFT code, r²SCAN DFPT Γ-point phonons with their ground state (20 atoms, 3×3×3 k-mesh): 28 min on 16 vCPUs (AMD EPYC).", "pydefect, finite-size charge corrections, 9 runs: 2 to 4 s each on 4 vCPUs (AMD EPYC), summing to 23 s.", "Its runs, timed or not, include those on the perfect crystal, and the semilocal search for the defect's structures."]}}